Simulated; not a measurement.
{"formula": "CeSiO4", "space_group": "I4_1/amd", "property": "lattice thermal conductivity", "of": {"temperature_K": 300}, "method": {"name": "the phonons' Boltzmann equation with three-phonon, four-phonon and isotope scattering, and wave-like tunnelling between branches, on forces from r²SCAN", "program": "The DFT code, phono3py 4.13 and FourPhonon 1.3, with our own scripts for the force constants", "known_error": "In our test of r²SCAN near 300 K on 44 crystals that are bonded in three dimensions, it lay typically 13% above single crystals' measured values and 50% above polycrystals', and one in ten was off by a factor of 2."}, "notes": ["The conductivity is a mean over directions, for the perfect lattice as it is at 0 K, whether or not that survives to this temperature.", "The force constants were fitted to the forces in 76 randomly displaced supercells, with Born charges found by perturbation theory with r²SCAN.", "The strongest bonds set the cubic forces' share, which says little of a loosely held atom.", "The carriers' medians are weighted by the heat that each mode carries, and that of the free path needn't be the product of the other two. These medians follow whichever modes still carry the heat, so more scattering can raise them.", "Branches are counted from the lowest at each wavevector.", "The phonons' mesh has 686 wavevectors, and a listed mode's share of the heat is that of all its equivalent wavevectors together. The modes nearest Γ also stand for the longer waves that the mesh misses, so their shares, and those of the lowest frequencies, depend on the mesh.", "Tunnelling between branches is in the conductivity, and is left out of the shares of the heat and of the medians.", "The crystal is taken as perfectly ordered, and any mixing of its elements on one kind of site, as in a solid solution, would usually lower the conductivity, and greatly if their masses differ widely.", "Wavevectors q are in the reciprocal axes of the conventional cell.", "The remaining notes are on the crystal's structure and ground state.", "The gap in r²SCAN is typically 20 to 30% too narrow, by our tests."], "structure": {"origin_choice": 2, "cell": {"a": 6.996, "c": 6.234}, "sites": [["Ce", "4a", 0, 0.75, 0.125], ["Si", "4b", 0, 0.25, 0.375], ["O", "16h", 0, 0.0712, 0.2066]], "relaxed_in": "r²SCAN", "starting_structure": "a measured one from the Crystallography Open Database"}, "values": {"conductivity_W_per_m_K": 11, "conductivity_by_axis_W_per_m_K": {"a": 10, "b": 10, "c": 13}, "isotopically_pure_conductivity_W_per_m_K": 11, "conductivity_in_100_nm_grains_W_per_m_K": 7.3, "conductivity_by_axis_within_one_100_nm_grain_W_per_m_K": {"a": 6.9, "b": 6.9, "c": 8.2}, "frequency_below_which_heat_is_carried_in_100_nm_grains_cm-1": {"50%": 98, "90%": 285}, "percent_of_heat_by_the_lowest_three_branches_in_100_nm_grains": 63, "lattice_thermal_diffusivity_mm2_per_s": 4.8, "isochoric_heat_capacity_MJ_per_m3_K": 2.31, "heat_carriers": {"median_free_path_nm": 37, "median_speed_km_per_s": 3.5, "median_lifetime_ps": 10, "percent_of_heat_capacity_that_carries_half_the_heat": 1.6}, "frequency_below_which_heat_is_carried_cm-1": {"50%": 77, "90%": 202}, "percent_of_heat_by_frequency_cm-1": {"0 to 50": 20, "50 to 100": 44, "100 to 150": 17, "150 to 200": 9, "200 to 250": 3, "250 to 300": 1, "300 to 350": 2, "over 350": 4}, "percent_of_heat_by_branch": {"1": 31, "2": 23, "3": 19, "4": 5, "5": 3, "6": 2, "7 to 36": 16}, "modes_that_carry_the_most_heat": [{"branch": 3, "at": "q = (1/7, 0, 1/7)", "equivalent_wavevectors": 8, "frequency_cm-1": 77, "speed_km_per_s": 7.3, "lifetime_ps": 14, "percent_of_heat": 3.5}, {"branch": 2, "at": "q = (1/7, 0, 0)", "equivalent_wavevectors": 4, "frequency_cm-1": 25, "speed_km_per_s": 3.6, "lifetime_ps": 100, "percent_of_heat": 3.4}, {"branch": 1, "at": "q = (1/7, 0, 1/7)", "equivalent_wavevectors": 8, "frequency_cm-1": 31, "speed_km_per_s": 3.3, "lifetime_ps": 61, "percent_of_heat": 3.1}, {"branch": 1, "at": "q = (1/7, 0, 0)", "equivalent_wavevectors": 4, "frequency_cm-1": 13, "speed_km_per_s": 1.9, "lifetime_ps": 330, "percent_of_heat": 2.9}, {"branch": 3, "at": "q = (0, 0, 1/7)", "equivalent_wavevectors": 2, "frequency_cm-1": 65, "speed_km_per_s": 8.3, "lifetime_ps": 28, "percent_of_heat": 2.8}, {"branch": 3, "at": "q = (1/7, 0, 0)", "equivalent_wavevectors": 4, "frequency_cm-1": 51, "speed_km_per_s": 7.2, "lifetime_ps": 19, "percent_of_heat": 2.4}, {"branch": 3, "at": "q = (1/7, 1/7, 1/7)", "equivalent_wavevectors": 8, "frequency_cm-1": 85, "speed_km_per_s": 6.8, "lifetime_ps": 12, "percent_of_heat": 2.3}, {"branch": 2, "at": "q = (2/7, 1/7, 0)", "equivalent_wavevectors": 8, "frequency_cm-1": 55, "speed_km_per_s": 6.0, "lifetime_ps": 16, "percent_of_heat": 2.0}], "heat_capacity_weighted_anharmonic_linewidth_percent_of_frequency": 1.2, "cubic_forces_at_classical_thermal_displacements_percent_of_harmonic": 14, "four_phonon_percent_of_heat_carrying_phonons_scattering": 5, "tunnelling_percent_of_conductivity": 3}, "ground_state": {"method": "r²SCAN", "program": "dft", "energy_above_hull_meV_per_atom": 22, "magnetic_order": "none"}, "notes_on_the_results": {"notes": ["The conductivity would be 6% higher without four-phonon scattering, and 1% higher in the relaxation-time approximation.", "Our own correction for the longest sound waves, which phono3py's mesh samples poorly, gives 12% of the conductivity.", "The grains' walls are taken to scatter every phonon. The conductivity in grains includes 0.34 W/(m K) of tunnelling, which was calculated again with the walls' scattering added to the modes' widths. The values by axis within one grain include tunnelling.", "Tunnelling isn't calculated again for the mean values without four-phonon scattering and with one isotope of each element, but is held at 0.34 W/(m K).", "By the fitted force constants, the lowest optical mode at Γ is 117 cm⁻¹, moving the atoms mostly perpendicular to c, with 100% of its kinetic energy on O; and the lowest mode of the waves that double the cell, at the zone-boundary point q = (0, 0, 1), is 58 cm⁻¹, moving the atoms mostly perpendicular to c, with 75% of its kinetic energy on Ce and 17% on O. A mode can be low because its atoms are heavy, so these shares needn't show which atom is held most loosely.", "A separate calculation of its harmonic spectrum, by frozen waves, found no imaginary mode at its own wavevectors."]}, "run_times": {"this_property": ["Drawing of randomly displaced supercells: 1 s on 4 vCPUs (Intel Xeon).", "r²SCAN single point, 30 runs: from 20 s (60 atoms, 2×2×2 k-mesh) to 1.7 min (60 atoms, 12 k-points) on 16 vCPUs, summing to 21 min.", "r²SCAN single point, 50 runs: from 31 s (36 atoms, 12 k-points) to 7.8 min (60 atoms, 9 k-points) on 4 vCPUs, summing to 96 min.", "r²SCAN DFPT permittivity and Born charges with their ground state (12 atoms, 5×5×5 k-mesh, 6×6×6 k-mesh for the field's response in a reduced basis, 12×12×12 k-mesh for the sum of the electric susceptibility): 90 s on 16 vCPUs (AMD EPYC).", "phono3py and FourPhonon, phonon Boltzmann transport with three-phonon scattering and randomly sampled four-phonon processes, after a fit of force constants to given forces (12 atoms, 686 three-phonon q-points): 2.5 min on 16 vCPUs (AMD EPYC).", "Together these used 13 vCPU-hours."]}}